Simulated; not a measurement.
{"formula": "C8H9Cl2NO4", "space_group": "P-1", "property": "refractive index and optical absorption", "method": {"name": "r²SCAN+rVV10 by independent particles, moved to HSE06's gap, without excitons, local fields, phonons or spin–orbit coupling", "program": "dft", "known_error": "In our tests on three crystals of molecules or rare-gas atoms the refractive index was 6 to 9% too high, partly because their relaxed cells are denser than the measured ones."}, "notes": ["Local fields, which are strong in a molecule or a molecular ion, would lower the index most along its bonds, and can halve the birefringence, though they hardly changed a carbonate's.", "The onsets rest on HSE06's gap, which is too narrow in such crystals, and leave out excitons, which lower a real edge and so take back much of that error, or reverse it. In our two tests, that gap lay 0.3 and 0.4 eV above the measured edge of absorption.", "Coordinates of k are in the reciprocal axes of the conventional cell."], "caution": "The crystal's structure or ground state is in some doubt; see the notes after the results.", "values": {"refractive_index_at_long_wavelengths": 1.84, "electronic_permittivity": 3.4, "refractive_index_at_589_nm": 2.02, "refractive_index_at_589_nm_by_polarisation": {"at 33° from b": 1.71, "at 8° from c": 1.91, "at 33° from a": 2.37}, "birefringence_at_long_wavelengths": 0.518, "birefringence_at_589_nm": 0.664, "abbe_number": null, "onset_of_direct_absorption_at_1_per_μm_eV": 2.31, "onset_above_band_gap_eV": 0.02, "onset_of_direct_absorption_at_10_per_μm_eV": 2.44, "direct_absorption_at_589_nm_per_μm": 0, "efficiency_of_an_ideal_solar_cell_0.5_μm_thick_by_direct_absorption_percent": 12.7}, "structure": {"cell": {"a": 6.882, "b": 7.011, "c": 10.304, "alpha": 99.49, "beta": 95.47, "gamma": 89.68}, "sites": [["C", "2i", 0.0163, 0.2522, 0.0357], ["C", "2i", 0.0168, 0.2943, 0.7617], ["C", "2i", 0.1529, 0.8063, 0.0485], ["C", "2i", 0.1551, 0.7813, 0.1951], ["C", "2i", 0.174, 0.3523, 0.8496], ["C", "2i", 0.1785, 0.3351, 0.9934], ["C", "2i", 0.3901, 0.7929, 0.6387], ["C", "2i", 0.4456, 0.249, 0.4491], ["H", "2i", 0.2994, 0.6651, 0.6359], ["H", "2i", 0.2969, 0.9086, 0.6103], ["H", "2i", 0.3518, 0.1218, 0.4415], ["H", "2i", 0.366, 0.8741, 0.8454], ["H", "2i", 0.356, 0.3678, 0.4214], ["H", "2i", 0.4292, 0.4562, 0.8915], ["H", "2i", 0.4354, 0.2442, 0.1888], ["H", "2i", 0.4521, 0.0153, 0.2115], ["H", "2i", 0.495, 0.7113, 0.4482], ["O", "2i", 0.3032, 0.83, 0.2685], ["O", "2i", 0.3022, 0.8768, 0.0162], ["O", "2i", 0.3296, 0.3981, 0.0648], ["O", "2i", 0.3316, 0.4267, 0.8143], ["N", "2i", 0.4702, 0.8562, 0.7785], ["Cl", "2i", 0.0246, 0.2217, 0.1995], ["Cl", "2i", 0.0167, 0.314, 0.5975]], "relaxed_in": "r²SCAN+rVV10", "starting_structure": "a measured one from the Crystallography Open Database"}, "ground_state": {"method": "r²SCAN+rVV10", "program": "dft", "energy_above_hull_meV_per_atom": 258, "magnetic_order": "none"}, "notes_on_the_results": {"notes": ["Every transition is moved up by 0.76 eV, which makes the least direct gap 2.29 eV, as in HSE06. That is also its band gap, to within 0.02 eV.", "The transition across r²SCAN+rVV10's least direct gap, at a point near k = (0, 0.48, −0.32), is forbidden or nearly so: its Kane energy 2|p|²/m is under 0.01 eV. The first transition at that point whose mean Kane energy is 1 eV or more lies 1.25 eV higher.", "Some polarisation reaches 1 per μm at 2.29 eV, and at 2.46 eV all of them do, a spread of 0.17 eV. The first polarisation lies at 50° from c and the last at 45° from c, 87° apart.", "Up to 9 eV, the mean ε₂, smoothed by 0.1 eV, has 5 peaks, of which the lowest in energy and the most prominent are 1.6 at 2.5 eV, 5.2 at 3.5 eV, 2.4 at 5.4 eV and 3.3 at 6.0 eV.", "The mean index doesn't rise from 656 nm to 486, where it is 1.96 and 1.91, so it has no Abbe number.", "Sunlight (AM1.5G) offers 9.2 mA/cm² above the band gap of 2.28 eV, of which a film 500 nm thick on a mirror, with no reflection at its front, absorbs 7.0. With only the radiative loss of a perfect absorber with that gap, a film's efficiency would be 12.7%.", "The remaining notes are on the crystal's structure and ground state.", "Its volume ends 7% smaller than in the measured structure from which it began. The calculation leaves out thermal and zero-point expansion.", "In our tests on crystals of molecules, so narrow a gap in r²SCAN+rVV10 was typically 25 to 40% narrower than HSE06's, which may itself be too narrow."]}, "run_times": {"this_property": ["HSE06 single point with band energies (48 atoms, 24 k-points, bands at 5 k-points): 20 s on 32 vCPUs (AMD EPYC).", "r²SCAN+rVV10 single point with independent-particle optics (48 atoms, 40 k-points, 202 bands, k·p interpolation between the k-points): 70 s on 16 vCPUs (Intel Xeon).", "r²SCAN+rVV10 single point with independent-particle optics (48 atoms, 40 k-points, 1 k-point for the optics, 63 empty bands): 34 s on 16 vCPUs (Intel Xeon).", "Together these used 38 vCPU-minutes."]}}